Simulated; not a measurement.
{"step": "HCOOH* → COOH* + H*", "covered_by": "(CH3)3CN*, 3 in the cell, or 1.7 a nm²", "face": "Mo(110)", "about": "Part of a network of reactions for the thermal atomic layer deposition of Mo on itself. The slab was cut from the crystal at rev-vdW-DF2's lattice (a = 3.149 Å), and is 6.7 Å thick, with its lowest 50% of atoms held. In rev-vdW-DF2's tests of this slab with Cl, CO and an adatom, a finer k-mesh than the energies' moved an energy of adsorption by up to 0.03 eV (1.5%), a wider cell (where the site was the same) by 0.02 eV (0.8%), and more held layers by 0.02 eV (0.9%), where the percentages are of those energies' mean size. ", "method": "Plane-wave PAW DFT in our DFT code. rev-vdW-DF2 made the structures and vibrations, from starts that learned potentials proposed, and r²SCAN+rVV10, optB88-vdW and RPBE are single points on those structures. optB88-vdW is close kin to rev-vdW-DF2, so their agreement shows little. RPBE has no dispersion, so it binds large fragments too weakly, to the slab and to each other. A star marks what is adsorbed. Energies are electronic, with no zero-point energy unless they say so. PET-MAD ran with D3 dispersion. The slab is Mo100, with its lowest 50 atoms held, in a cell of 1.75 nm² by 25 Å, with a dipole correction. Its k-mesh is 2×2 shifted for structures and 3×3 for energies, which are extrapolated from a Gaussian smearing of 0.2 eV. Each energy had a search for lower electronic states. rev-vdW-DF2's also tested for a magnet, and the other methods have spin only where it found one. In a bond or a structure the slab's atoms are marked (s) and the layer's (l), and z is from the slab's highest atom under the layer alone. Atoms count as bonded within 1.22 times the sum of their covalent radii plus 0.1 Å, and hollows of different stacking aren't told apart. Wavenumbers are with the slab held still, so by the reduced mass the stretch of a bond to one of its atoms is too low, by up to about half where that atom is much the lighter. The layer is held still too, so the stretch of a heavy atom's bond to one of its light atoms can be several times too low. The layer's copies are spectators, and whatever the equation names is added to them. Every structure has that same count, which stay whole on the slab but are arranged anew, and its energy is taken against the layer alone, as its own search arranged it, which needn't be the lowest way. What is added can squeeze the spectators into the rest of a small cell, which can cost more than on a wide face at this coverage. Only a metal atom that is added, bare or in a complex, may bond to spectators, and not if one of its ligands is their like. Any other bond to one counts as another species, and so as another step. Whether such a layer would form, or last at a process's temperature, isn't tested here. Each reactant and product is at its lowest found, in a cell of its own with the whole layer.", "the_layer_alone_in_rev-vdW-DF2": {"copies_by_their_bonds": {"N to 3 Mo": 3}}, "search": "The learned potential PET-MAD began 18 scans and 40 guesses with the bonds half made, tried tops in 64 further arrangements of the spectators, and refined the lowest. DFT tried 3 of its lowest paths, and a lower one may exist. Moves between sites, of the spectators too, are taken to be faster than the step.", "known_errors": ["Against 15 barriers of small molecules on Ru, Rh, Ir and NiAl, derived from measurements (three are those of functionals that match molecular beams, one of them RPBE), the mean absolute error was 0.41 eV (46% of the mean size) in rev-vdW-DF2, 0.50 (55%) in r²SCAN+rVV10, 0.35 (39%) in optB88-vdW and 0.16 (18%) in RPBE. On average rev-vdW-DF2 put the 7 from the gas 0.56 eV (77%) too low, the 5 splittings on the surface 0.29 eV (31%) too low and the 3 recombinations 0.28 eV (22%) too high. In rev-vdW-DF2, 29 differences between them of over 0.2 eV (0.87 on average) were 58% off, and 86% had the right sign. So rev-vdW-DF2 missed our pass mark (0.2 eV and 25%, with differences under 50% off and 85% right in sign). RPBE met it. Trends between faces are barely tested. No measured case had a halogen, a precursor or a large ligand, or was on Mo or a silicide.", "That check is of clean faces. Among spectators only two values were checked, water's binding among O on Ru and CO's barrier to burning among O on Rh (with 0.44 of a layer, against the measured 0.5), and the mean absolute error was 0.18 eV (20% of the mean size) in rev-vdW-DF2, 0.33 (37%) in r²SCAN+rVV10, 0.18 (21%) in optB88-vdW and 0.27 (30%) in RPBE. These are too few for a pass.", "A lower arrangement may exist. A fragment that is no step's reactant has seldom had such a start.", "Of 161 random states and tops on covered faces, a search twice as long from another seed found one lower by over 0.1 eV for 29 (18%), by 1.12 eV at most, and only a higher one for 25. It found one for 1 of the 2 that had none.", "In 14 random cases with no spin in the narrower cells, VASP's r²SCAN+rVV10 gave the saddles' heights over their two ends within 0.008 eV of this program's on average (1.0% of their mean size), and 0.04 eV at worst."], "outcome": "The top is a saddle that was converged on DFT's forces, with a negative curvature along its mode. DFT relaxations from its two sides gave the structures before and after it. Those could stop at 0.05 eV/Å, so either may be a shelf and no true minimum.", "top_above_the_reactants_eV": {"covered": {"rev-vdW-DF2": 0.35, "r²SCAN+rVV10": 0.34, "optB88-vdW": 0.43, "RPBE": 0.21, "range": "0.22 eV, 66% of their mean size (0.09 eV without RPBE)"}, "clean": {"rev-vdW-DF2": 0.42, "r²SCAN+rVV10": 0.41, "optB88-vdW": 0.49, "RPBE": 0.29}}, "top_above_the_free_molecule_eV": {"covered": {"rev-vdW-DF2": -1.38, "r²SCAN+rVV10": -1.64, "optB88-vdW": -1.35, "RPBE": -0.44, "range": "1.20 eV, 100% of their mean size (0.29 eV without RPBE)", "signs": "agree"}, "clean": {"rev-vdW-DF2": -1.27, "r²SCAN+rVV10": -1.53, "optB88-vdW": -1.23, "RPBE": -0.38}}, "top_above_the_products_eV": {"covered": {"rev-vdW-DF2": 0.89, "r²SCAN+rVV10": 0.94, "optB88-vdW": 0.89, "RPBE": 0.89, "range": "0.05 eV, 6% of their mean size (0.05 eV without RPBE)"}, "clean": {"rev-vdW-DF2": 0.84, "r²SCAN+rVV10": 0.94, "optB88-vdW": 0.83, "RPBE": 0.79}}, "reaction_energy_eV": {"covered": {"rev-vdW-DF2": -0.54, "r²SCAN+rVV10": -0.6, "optB88-vdW": -0.46, "RPBE": -0.68, "range": "0.22 eV, 39% of their mean size (0.14 eV without RPBE)", "signs": "agree"}, "clean": {"rev-vdW-DF2": -0.42, "r²SCAN+rVV10": -0.53, "optB88-vdW": -0.34, "RPBE": -0.51}}, "rise_of_the_top_from_the_clean_face_eV": {"rev-vdW-DF2": -0.11, "r²SCAN+rVV10": -0.11, "optB88-vdW": -0.12, "RPBE": -0.05, "range": "0.07 eV, of values near zero (0.01 eV without RPBE)", "signs": "agree"}, "rates": {"about": "By transition-state theory, at kT/h over the highest in free energy of the top and the two sides, with no tunnelling, diffusion or count of equivalent paths. Where two fragments meet, a constant is per site, and is to be multiplied by both coverages. The adsorbate's atoms vibrate harmonically on a rigid slab, with imaginary modes and those under 50 cm⁻¹ raised to that, which understates the entropy of what is loosely bound. They leave out the layer's own vibrations and the entropy of its arrangements.", "°C": [200, 300, 400], "forward": {"rev-vdW-DF2_zero_point_change_to_the_top_eV": -0.14, "rev-vdW-DF2_prefactor_over_the_top_at_300_°C_per_s": "2.1e+13", "log10_rate_constant_per_s": {"rev-vdW-DF2": [11.0, 11.5, 11.8], "r²SCAN+rVV10": [11.1, 11.6, 11.9], "optB88-vdW": [10.2, 10.8, 11.2], "RPBE": [12.6, 12.8, 12.9], "range": [2.4, 2.0, 1.7], "range_without_RPBE": [0.9, 0.8, 0.7]}}, "backward": {"rev-vdW-DF2_zero_point_change_to_the_top_eV": -0.01, "rev-vdW-DF2_prefactor_over_the_top_at_300_°C_per_s": "7.7e+12", "log10_rate_constant_per_s": {"rev-vdW-DF2": [3.5, 5.1, 6.3], "r²SCAN+rVV10": [3.0, 4.8, 6.0], "optB88-vdW": [3.5, 5.1, 6.3], "RPBE": [3.5, 5.2, 6.4], "range": [0.5, 0.4, 0.4], "range_without_RPBE": [0.5, 0.3, 0.3]}}, "from_the_gas": {"about": "Of an ideal gas that is trapped at every collision, and then either leaves or takes this step, on 15 sites a nm². It assumes a free way to where the path begins, which may be a ready hole in the layer, so the real chance may be orders of magnitude lower.", "collisions_per_site_and_s_at_10_Pa": [12000.0, 11000.0, 10000.0], "log10_chance_per_collision_if_the_way_in_is_free": {"rev-vdW-DF2": [0.0, 0.0, 0.0], "r²SCAN+rVV10": [0.0, 0.0, 0.0], "optB88-vdW": [0.0, 0.0, 0.0], "RPBE": [0.0, -0.1, -0.4], "range": [0.0, 0.1, 0.4], "range_without_RPBE": [0.0, 0.0, 0.0]}}}, "in_rev-vdW-DF2": {"apart": {"HCOOH*": "O to 2 Mo; C to 1 Mo; O to 1 Mo", "H*": "H to 3 Mo", "COOH*": "O to 2 Mo; C to 2 Mo"}, "along_the_path": {"before": {"eV_against_the_top_on_the_structures_mesh": -0.35, "parting_C2–H3_Å": 1.1, "bonded": "O to 2 Mo; C to 1 Mo; O to 1 Mo"}, "top": {"eV_against_the_top_on_the_structures_mesh": 0.0, "parting_C2–H3_Å": 1.43, "bonded": "O to 2 Mo; C to 2 Mo; H to 1 Mo"}, "after": {"eV_against_the_top_on_the_structures_mesh": -0.83, "parting_C2–H3_Å": 3.11, "bonded": "O to 2 Mo; C to 3 Mo; H to 3 Mo"}}, "at_the_top": {"bonds_to_the_slab_Å": {"O1–Mo(s)": [2.21, 2.23], "C2–Mo(s)": [2.13, 2.58], "H3–Mo(s)": [1.83]}, "own_bonds_Å": {"O1–C2": 1.36, "C2–O4": 1.37, "O4–H5": 0.98}, "bader_charge_e": -1.0, "bader_charges_e": {"O1": -1.13, "C2": 0.77, "H3": -0.12, "O4": -1.07, "H5": 0.56}, "work_function_eV": {"the_layer_alone": 3.92, "with_it": 3.79}, "wavenumbers_cm-1": "592i 94 153 219 240 341 382 509 637 803 971 1101 1278 1652 3533", "to_the_nearest_spectators_Å": ["O1–H(l) 2.74", "O4–H(l) 3.45", "O1–H(l) 3.87"], "structure_Å": "O1 0.00 0.00 1.70; C2 1.35 0.16 1.69; H3 1.55 1.57 1.70; O4 1.95 -0.33 2.82; H5 1.23 -0.64 3.42; Mo(s) 0.21 -1.40 -0.02; Mo(s) -0.81 1.17 0.00; Mo(s) 2.11 1.22 0.00; H(l) -2.50 0.24 2.80; H(l) 3.78 -3.25 2.98; H(l) -1.22 -3.49 2.87"}}, "notes": ["Some of the clean face's values are from a cell of another width."], "doubts": ["The barrier to getting through the layer from the gas has no estimate here, and may be what limits this step."], "run_times": ["a search for a fragment's layers with the learned potential PET-MAD (226 atoms): 4,236 s on 16 vCPUs (AMD EPYC).", "anneals by molecular dynamics, and relaxations with a learned potential, and not DFT (142 atoms): 165 s on one shared H100.", "relaxations with a learned potential, and not DFT (142 atoms): 2 s on one shared H100.", "rev-vdW-DF2 relaxation of a slab in our DFT code, 4 runs (142 atoms): 279 to 338 s each on 16 vCPUs (AMD EPYC).", "rev-vdW-DF2 single point on a slab in our DFT code, with a search for lower electronic states, 2 runs (142 atoms): 83 to 881 s each on 16 vCPUs (AMD EPYC).", "a search for a fragment's poses with the learned potential PET-MAD (105 atoms): 440 s on 16 vCPUs (AMD EPYC).", "a search for a step's saddles with the learned potential PET-MAD, 2 runs (105 to 147 atoms): 1,459 to 2,212 s each on 16 vCPUs (AMD EPYC, Intel Xeon).", "a search for a fragment's poses among spectators with the learned potential PET-MAD (147 atoms): 764 s on 16 vCPUs (AMD EPYC).", "rev-vdW-DF2 search for a saddle and its ends in our DFT code, with the learned potential PET-MAD choosing the steps (147 atoms): 7,166 s on 16 vCPUs (Intel Xeon).", "r²SCAN+rVV10 single point on a slab in our DFT code, with a search for lower electronic states, 2 runs (142 to 147 atoms): 296 to 384 s each on 16 vCPUs (AMD EPYC).", "optB88-vdW single point on a slab in our DFT code, with a search for lower electronic states, 2 runs (142 to 147 atoms): 107 to 351 s each on 16 vCPUs (AMD EPYC, Intel Xeon).", "RPBE single point on a slab in our DFT code, with a search for lower electronic states, 2 runs (142 to 147 atoms): 97 to 185 s each on 16 vCPUs (AMD EPYC).", "a run of our DFT code that needed more memory (147 atoms): 555 s on 16 vCPUs (Intel Xeon).", "rev-vdW-DF2 single point on a slab in our DFT code, with a search for lower electronic states (147 atoms): 529 s on 32 vCPUs (AMD EPYC).", "rev-vdW-DF2 force constants of an adsorbate by finite differences in our DFT code (147 atoms): 1,193 s on 16 vCPUs (AMD EPYC)."]}